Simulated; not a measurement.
{"material": "amorphous SiO₂/largely crystalline HfO₂ with an oxide layer of 50% Al and 50% Ta", "family": "dipole layers between amorphous silica and largely crystalline hafnia", "design": {"dopant": "Ta", "codopant": "Al", "share": 50}, "added_cations_1e14_per_cm2": {"Al": 3.63, "Ta": 3.63}, "method": "Learned potentials made this structure. NEP89 quenched the two films, and PET-MAD relaxed them, and then, with every mass set to 25 u, melted the middle of the stack at 5000 K, held it at 3200 K for 4.5 ps, cooled it to 1400 K in 9 ps and then to 100 K, and relaxed it. r²SCAN at 500 eV (PAW, Γ point, dipole correction) then relaxed it for up to 12 steps, towards 0.12 eV/Å. Atoms tagged 0 stayed where the potentials put them, and those tagged 2 moved as one body. The undoped stacks' and crystalline oxides' values were calculated beforehand in the DFT code, with the same PAW files. A threshold shift is the vacuum step of a blank, which is the same stack with a layer of HfO₂, less this stack's.", "check_against_measurements": "This method missed its check: for six elements, differences between mean shifts were 0.32 V off, where 0.25 was allowed and predicting no change gives 0.44. That supports a large change's direction, and not its size. The other quantities are unchecked. Measured with Al alone, in other stacks: +40 mV for each 10¹⁴/cm² (Suarez-Segovia et al., IEEE Electron Device Letters), and +0.12 V for 0.56 nm of its oxide (Zheng et al., IEEE Transactions on Electron Devices, 2022).", "limits": "There is no silicon channel, gate metal or fixed charge, and the layer was put at the interface by hand. The potentials have no explicit long-range electrostatics. PET-MAD's energies favour large dipoles more than r²SCAN's do, so it probably exaggerates differences between layers. The slab's free faces can set its gap. The melt's height is fixed by an assumed volume for each oxide, which the added thickness mostly repeats.", "note": "This is one small glass. Its step scatters from glass to glass by 0.6 to 1.2 V, depending on the layer, so only the mean of many is a prediction. A state's shares are as the DFT code divides it among the atoms, and another division would give other shares.", "zero_of_the_shifts": "The blank only adds HfO₂ to HfO₂, which should shift nothing, yet its vacuum step lies 0.26 ± 0.05 V from that of the stack with no layer, for an unknown cause. So the zero of these shifts is unsure by about that much, and those from the blank were mostly more negative than the measured ones.", "threshold_shift_of_all_cells_V": {"mean": 0.101, "standard_error": 0.066, "cells": 125, "mean_from_the_stack_with_no_layer": 0.368}, "r2SCAN": {"vacuum_step_hafnia_less_silica_eV": -0.188, "slab_gap_eV": 3.272, "highest_filled_state_shares": {"Si": 0.0, "O": 0.95, "Hf": 0.05, "Ta": 0.0, "Al": 0.0}, "lowest_empty_state_shares": {"Si": 0.01, "O": 0.4, "Hf": 0.05, "Ta": 0.54, "Al": 0.0}, "threshold_shift_V": -1.428, "largest_force_left_eV_per_angstrom": 0.313, "dopants": {"Al": {"effective_coordination_number": 4.02, "oxygen_bond_angstrom": 1.785, "share_of_its_oxygens_on_Si": 0.27, "share_of_its_oxygens_on_Hf": 0.53}, "Ta": {"effective_coordination_number": 4.57, "oxygen_bond_angstrom": 1.908, "share_of_its_oxygens_on_Si": 0.22, "share_of_its_oxygens_on_Hf": 0.56}}, "Si_O_Si_bridges": 44, "oxygens_on_one_Si": 8, "O_O_bonds": 0}, "structure_from_the_learned_potentials": {"cell_angstrom": [10.5, 10.5, 29.0], "elements": "Si O Si O O O O O O Si O O O O Si Si O Si O Si O O O O Si O Si Si O O Si O O Si Si Si O O O Si O Si O O O Si Si Si Si O O O O O O O O O O O Si Si O O Si O O Si O O O O Hf O O O O O O O O O O O Hf Hf Hf O Hf O O O O O Hf Hf O O Hf O Hf O O O Hf O O O O Hf Hf O O Hf O O O O Hf Hf O O Hf Hf O O Hf O O Hf O O O Hf Hf O O O Hf O Hf O Hf O Ta O O Al O O O O O O O O Al Al Ta Al O Ta O O O Ta O O", "tags": "111010101100101011100001100001100000100110101101111001101110001000011100111121222112111212221112212122221211222122212111211211122111122112212222111111111111111111111111", "positions_angstrom": [[6.164, 9.828, 10.636], [10.466, 0.696, 10.216], [2.338, 8.354, 11.628], [9.895, 1.526, 6.114], [6.106, 2.466, 12.072], [2.95, 8.216, 5.392], [0.793, 1.362, 12.604], [3.954, 6.67, 8.817], [8.607, 2.319, 12.544], [1.94, 2.394, 12.063], [7.539, 0.433, 5.346], [5.524, 9.154, 5.317], [1.47, 6.98, 11.578], [8.316, 4.594, 7.758], [0.14, 0.134, 11.749], [4.426, 3.384, 8.64], [3.47, 1.831, 12.243], [7.237, 4.428, 8.931], [1.725, 2.534, 10.452], [0.412, 2.685, 6.657], [1.203, 8.597, 7.304], [1.874, 0.763, 8.282], [1.94, 2.366, 6.241], [7.282, 5.843, 9.764], [8.193, 5.992, 11.074], [10.326, 4.081, 6.092], [7.068, 9.426, 5.788], [8.041, 10.284, 8.387], [0.317, 2.795, 8.286], [5.618, 8.541, 9.822], [2.032, 4.045, 14.475], [9.375, 7.399, 7.338], [2.1, 6.208, 6.887], [9.219, 7.242, 5.72], [4.06, 9.236, 6.047], [2.875, 1.327, 7.092], [1.26, 9.51, 11.816], [3.12, 4.274, 8.312], [8.546, 5.795, 5.395], [7.543, 3.102, 11.664], [6.404, 9.549, 12.162], [1.636, 7.568, 6.114], [7.883, 7.171, 12.124], [5.764, 4.244, 8.287], [7.633, 3.258, 10.033], [4.78, 1.94, 11.294], [8.265, 1.59, 6.223], [4.226, 8.239, 9.084], [0.507, 6.647, 10.331], [4.485, 3.08, 10.203], [7.586, 10.211, 9.916], [0.289, 7.352, 5.187], [3.415, 0.221, 6.048], [9.746, 5.774, 10.771], [3.109, 8.654, 10.229], [9.588, 9.929, 8.051], [7.77, 4.72, 12.076], [5.096, 0.554, 10.519], [9.299, 10.162, 12.616], [7.849, 1.303, 7.802], [10.303, 8.498, 8.101], [2.657, 5.803, 8.361], [1.372, 5.81, 9.303], [7.112, 9.356, 7.42], [8.732, 4.411, 6.214], [4.313, 8.902, 7.598], [8.168, 8.371, 5.186], [0.942, 1.679, 9.307], [1.729, 3.765, 12.887], [10.478, 8.027, 9.643], [4.19, 2.051, 7.738], [7.878, 3.098, 5.721], [5.87, 1.837, 19.654], [4.233, 0.82, 20.086], [6.248, 3.642, 18.646], [3.186, 8.168, 13.017], [0.792, 4.357, 23.813], [5.818, 6.438, 17.919], [4.294, 4.358, 23.813], [0.793, 9.606, 23.814], [9.545, 1.948, 21.804], [1.819, 1.69, 17.616], [9.487, 1.825, 17.708], [7.794, 9.605, 23.813], [6.324, 7.306, 19.675], [2.424, 6.896, 19.538], [4.51, 4.831, 18.356], [4.295, 9.606, 23.813], [6.917, 7.499, 16.52], [6.044, 9.923, 21.994], [6.042, 1.95, 21.804], [9.545, 9.923, 21.993], [2.503, 8.583, 18.553], [10.172, 9.706, 17.573], [7.906, 3.163, 17.585], [2.543, 8.456, 23.384], [4.29, 7.166, 23.751], [10.423, 6.756, 18.094], [9.545, 3.206, 23.386], [9.056, 5.599, 14.357], [4.294, 5.791, 22.283], [7.796, 4.356, 23.814], [7.796, 7.164, 23.754], [4.295, 1.916, 23.76], [4.112, 9.204, 17.61], [2.543, 4.675, 21.995], [0.61, 3.287, 19.671], [7.926, 5.982, 20.131], [9.545, 4.67, 21.991], [6.044, 3.206, 23.387], [9.545, 8.455, 23.385], [7.781, 8.093, 18.412], [0.794, 7.164, 23.758], [4.295, 0.544, 22.288], [2.538, 7.202, 21.8], [6.747, 5.637, 15.614], [0.795, 1.915, 23.759], [4.27, 0.599, 16.862], [6.233, 0.706, 15.951], [10.183, 5.949, 16.061], [2.546, 1.953, 21.805], [1.828, 0.071, 15.717], [9.595, 1.712, 19.765], [2.544, 3.208, 23.388], [7.719, 0.884, 20.172], [5.998, 9.266, 16.428], [9.669, 5.145, 19.415], [6.045, 4.673, 21.995], [6.045, 7.199, 21.802], [2.249, 2.138, 19.653], [8.564, 3.424, 19.552], [6.727, 1.332, 17.761], [3.905, 3.245, 19.416], [7.795, 0.541, 22.286], [0.793, 5.793, 22.284], [0.814, 0.692, 20.156], [4.374, 6.164, 20.088], [7.794, 1.914, 23.756], [0.795, 0.543, 22.287], [0.835, 5.908, 20.252], [7.796, 5.79, 22.284], [9.547, 7.198, 21.802], [6.044, 8.456, 23.383], [2.545, 9.927, 21.996], [0.302, 0.681, 16.666], [1.108, 7.291, 15.222], [7.286, 2.899, 15.628], [9.431, 8.169, 17.816], [9.897, 1.232, 15.141], [8.902, 7.617, 16.194], [7.077, 7.839, 14.333], [4.589, 4.152, 16.446], [9.114, 4.766, 17.382], [3.056, 5.38, 14.42], [0.812, 4.48, 15.395], [5.136, 1.913, 14.751], [7.63, 9.199, 13.278], [8.893, 1.096, 13.744], [5.644, 3.697, 15.04], [2.9, 1.421, 16.145], [3.866, 7.847, 16.018], [2.82, 7.223, 14.658], [5.245, 8.865, 19.138], [2.719, 2.742, 15.064], [7.553, 0.112, 14.429], [7.369, 5.99, 13.792], [2.734, 5.658, 18.074], [5.776, 4.816, 13.519]]}, "structure_after_r2SCAN": {"cell_angstrom": [10.5, 10.5, 29.0], "elements": "Si O Si O O O O O O Si O O O O Si Si O Si O Si O O O O Si O Si Si O O Si O O Si Si Si O O O Si O Si O O O Si Si Si Si O O O O O O O O O O O Si Si O O Si O O Si O O O O Hf O O O O O O O O O O O Hf Hf Hf O Hf O O O O O Hf Hf O O Hf O Hf O O O Hf O O O O Hf Hf O O Hf O O O O Hf Hf O O Hf Hf O O Hf O O Hf O O O Hf Hf O O O Hf O Hf O Hf O Ta O O Al O O O O O O O O Al Al Ta Al O Ta O O O Ta O O", "tags": "111010101100101011100001100001100000100110101101111001101110001000011100111121222112111212221112212122221211222122212111211211122111122112212222111111111111111111111111", "positions_angstrom": [[6.177, 9.912, 10.674], [10.466, 0.809, 10.232], [2.325, 8.485, 11.566], [9.895, 1.526, 6.114], [6.179, 2.579, 12.12], [2.95, 8.216, 5.392], [0.877, 1.552, 12.589], [3.954, 6.67, 8.817], [8.752, 2.597, 12.543], [2.054, 2.548, 12.028], [7.539, 0.433, 5.346], [5.524, 9.154, 5.317], [1.453, 7.108, 11.586], [8.316, 4.594, 7.758], [0.188, 0.314, 11.775], [4.426, 3.384, 8.64], [3.553, 1.941, 12.276], [7.23, 4.467, 8.924], [1.839, 2.553, 10.405], [0.412, 2.685, 6.657], [1.203, 8.597, 7.304], [1.874, 0.763, 8.282], [1.94, 2.366, 6.241], [7.269, 5.92, 9.674], [8.168, 6.1, 10.987], [10.326, 4.081, 6.092], [7.068, 9.426, 5.788], [8.041, 10.284, 8.387], [0.317, 2.795, 8.286], [5.539, 8.618, 9.924], [2.094, 4.421, 14.309], [9.375, 7.399, 7.338], [2.1, 6.208, 6.887], [9.219, 7.242, 5.72], [4.06, 9.236, 6.047], [2.875, 1.327, 7.092], [1.267, 9.653, 11.812], [3.12, 4.274, 8.312], [8.546, 5.795, 5.395], [7.591, 3.278, 11.704], [6.472, 9.8, 12.215], [1.636, 7.568, 6.114], [7.816, 7.347, 11.924], [5.764, 4.244, 8.287], [7.648, 3.354, 10.063], [4.865, 2.042, 11.327], [8.265, 1.59, 6.223], [4.208, 8.254, 9.088], [0.514, 6.692, 10.346], [4.535, 3.15, 10.213], [7.597, 10.191, 9.911], [0.289, 7.352, 5.187], [3.415, 0.221, 6.048], [9.733, 5.833, 10.757], [3.008, 8.719, 10.112], [9.588, 9.929, 8.051], [7.731, 4.905, 12.06], [5.148, 0.666, 10.516], [9.368, 10.447, 12.707], [7.849, 1.303, 7.802], [10.303, 8.498, 8.101], [2.657, 5.803, 8.361], [1.397, 5.843, 9.337], [7.112, 9.356, 7.42], [8.732, 4.411, 6.214], [4.313, 8.902, 7.598], [8.168, 8.371, 5.186], [0.98, 1.716, 9.308], [1.874, 3.991, 12.725], [10.483, 8.059, 9.639], [4.19, 2.051, 7.738], [7.878, 3.098, 5.721], [6.34, 2.463, 19.677], [4.754, 1.44, 20.134], [6.638, 4.142, 18.462], [3.314, 8.373, 12.851], [1.283, 5.101, 23.823], [6.342, 6.895, 17.966], [4.784, 5.102, 23.823], [1.284, 10.351, 23.824], [10.036, 2.692, 21.814], [2.274, 2.338, 17.632], [10.016, 2.4, 17.711], [8.284, 10.35, 23.823], [6.735, 7.966, 19.654], [2.918, 7.638, 19.625], [4.931, 5.447, 18.466], [4.785, 10.35, 23.823], [7.126, 8.033, 16.468], [6.535, 10.667, 22.004], [6.533, 2.694, 21.814], [10.035, 10.667, 22.003], [2.649, 9.207, 18.49], [10.582, 10.247, 17.436], [8.362, 3.649, 17.529], [3.033, 9.2, 23.394], [4.781, 7.91, 23.761], [10.626, 7.306, 17.914], [10.035, 3.95, 23.396], [9.082, 6.078, 14.246], [4.785, 6.535, 22.293], [8.286, 5.101, 23.824], [8.287, 7.908, 23.764], [4.786, 2.66, 23.77], [4.209, 9.726, 17.44], [3.034, 5.419, 22.005], [1.067, 4.008, 19.636], [8.403, 6.699, 20.101], [10.035, 5.414, 22.001], [6.535, 3.95, 23.397], [10.035, 9.199, 23.395], [8.064, 8.805, 18.288], [1.284, 7.908, 23.768], [4.786, 1.288, 22.298], [3.029, 7.946, 21.81], [6.821, 6.128, 15.569], [1.285, 2.66, 23.769], [4.657, 1.187, 17.162], [6.476, 1.247, 16.113], [10.313, 6.481, 15.88], [3.036, 2.698, 21.815], [2.425, 0.544, 15.894], [10.072, 2.423, 19.79], [3.034, 3.952, 23.398], [8.222, 1.58, 20.199], [6.178, 9.771, 16.325], [10.11, 5.827, 19.338], [6.536, 5.418, 22.005], [6.535, 7.943, 21.812], [2.698, 2.837, 19.63], [8.982, 4.089, 19.466], [7.255, 1.769, 17.807], [4.413, 3.883, 19.575], [8.286, 1.285, 22.296], [1.284, 6.537, 22.294], [1.303, 1.415, 20.164], [4.893, 6.775, 20.145], [8.284, 2.658, 23.766], [1.286, 1.287, 22.297], [1.251, 6.701, 20.202], [8.287, 6.534, 22.294], [10.038, 7.943, 21.812], [6.534, 9.2, 23.393], [3.036, 10.671, 22.006], [0.793, 1.239, 16.652], [1.328, 7.762, 15.139], [7.421, 3.392, 15.671], [9.71, 8.771, 17.654], [10.283, 1.625, 15.123], [9.098, 8.192, 16.051], [7.23, 8.269, 14.251], [4.641, 4.764, 16.546], [9.417, 5.298, 17.241], [3.165, 5.715, 14.283], [0.82, 4.993, 15.074], [5.12, 2.46, 15.112], [7.707, 9.749, 13.383], [9.169, 1.49, 13.81], [5.784, 4.296, 15.219], [3.446, 2.054, 16.154], [4.112, 8.263, 15.885], [3.026, 7.557, 14.579], [5.323, 9.207, 18.949], [2.662, 3.156, 15.054], [7.726, 0.653, 14.486], [7.4, 6.414, 13.68], [3.198, 6.356, 18.198], [5.817, 5.18, 13.555]]}, "run_times": ["melt and quench of 2 cells with the learned potential PET-MAD, 64 runs (168 atoms): 2,241 to 5,120 s each on 4 vCPUs (AMD EPYC, Intel Xeon).", "r²SCAN relaxation, 128 runs (168 atoms): 85 to 1,260 s each on 16 vCPUs (AMD EPYC, Intel Xeon).", "HSE06 single point, 3 runs (168 atoms): 426 to 1,190 s each on 16 vCPUs (AMD EPYC, Intel Xeon)."]}